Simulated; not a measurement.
{"formula": "PtAu2Bi4", "space_group": "Cmmm", "property": "optical response and colour of a metal", "method": {"name": "r²SCAN+rVV10", "program": "dft", "known_error": "In our tests on 21 metals, its reflectance near 633 nm missed the measured one by 4 percentage points in the median, but by 19 to 28 in copper, TiN and AuAl₂, and in an earlier test by 38 in VN."}, "notes": ["The spectrum is that of independent particles, without local fields or spin–orbit coupling. The free electrons' damping isn't calculated, but taken as 0.1 eV. The transitions between bands are smeared by 0.1 eV, and their lifetimes, which would smooth peaks and dips, are left out.", "A reflectance is a flat surface's at normal incidence, and the colour is that of its mirror reflection in daylight. They and ε are means over polarisations. The film is free-standing and has that mean ε, and the sunlight is AM1.5G. The sphere is far smaller than the wavelength, and a value for a range is a mean over photon energy.", "r²SCAN+rVV10 puts the filled d bands of Au too high, so any transitions from them begin too low, in a true metal by some tenths of an eV.", "The lowest plasmon is taken as the first energy at which ε₁ rises through zero with an ε₂ under 2, or under 5 if that zero is sharp. The strongest peak of energy loss can lie far higher. Over 8 eV ε₁ often grazes zero, so the plasmon can be many eV wide, and another zero could have counted. Its energy hasn't been tested against measurement."], "structure": {"cell": {"a": 4.794, "b": 15.796, "c": 4.995}, "sites": [["Pt", "2a", 0, 0, 0], ["Au", "4j", 0, 0.2932, 0.5], ["Bi", "4i", 0, 0.394, 0], ["Bi", "4j", 0, 0.1053, 0.5]], "relaxed_in": "r²SCAN+rVV10", "starting_structure": "a calculated one from the Alexandria database"}, "values": {"unscreened_plasma_energy_of_free_electrons_eV": 4.95, "least_unscreened_plasma_energy_over_polarisations_eV": 4.0, "polarisation_of_plasmon_and_onset": "along c", "lowest_plasmon_eV": 11.25, "interband_onset_eV": null, "reflectance_percent": {"450 nm": 55, "550 nm": 56, "633 nm": 56, "650 nm": 58}, "permittivity_at_633_nm": {"ε1": -3.1, "ε2": 17}, "interband_ε2": {"0.5 eV": 65, "0.75 eV": 42, "1 eV": 32, "1.25 eV": 29, "1.5 eV": 26, "2 eV": 17, "3 eV": 13, "5 eV": 7.7}, "plasmonic_quality_−ε1/ε2_at_633_nm": 0.18, "colour_CIELAB": {"L*": 80, "a*": 0, "b*": 1, "C*": 1}, "sunlight_absorbed_by_an_opaque_piece_percent": 37, "daylight_through_a_10_nm_film_percent": 24, "width_of_hyperbolic_range_eV": 0.0, "absorption_of_a_small_sphere_in_water_um2_per_um3": {"400 to 700 nm": 16, "700 to 1350 nm": 4.8}, "mean_interband_ε2_from_800_to_2500_nm": 37}, "ground_state": {"method": "r²SCAN+rVV10", "program": "dft", "energy_above_hull_meV_per_atom": 115, "magnetic_order": "none"}, "notes_on_the_results": {"notes": ["The free electrons' plasma energy is 4.95 eV (5.1 along a, 4.0 along b and 5.6 along c). The plasmon is given for light polarised along c, where the crystal conducts best. With the transitions between bands, the lowest plasmon lies at 11.25 eV, where that polarisation's ε₁ rises through zero and ε₂, with the free electrons' part, is 1.3.", "For light polarised along c, the ε₂ of the transitions between bands is already over 1 at 0.3 eV, the lowest energy that is looked at, so no onset is given. A clear window, in which it stays under 1 just above the plasmon, is looked for only where the plasmon lies under 5 eV.", "At 633 nm, by axis, ε is −4.6 + 19i along a, 2.7 + 19i along b and −7.4 + 15i along c. Depending on the polarisation, it reflects 58% along a, 50% along b and 61% along c, a contrast of 11 points.", "The absorption of a small sphere of it in water has no strong, clear peak between 0.5 and 5 eV, but rises to 68 μm² per μm³ by 5 eV. The sphere's plasmon needs ε₁ near −3.5 and a small ε₂.", "From 1.83 eV to 2.76 eV, ε₁ is negative for one polarisation and positive for another. But to count as hyperbolic it has to be larger in size than ε₂ in both, and no such range is 0.05 eV wide. Within that stretch it comes nearest at 2.04 eV, where ε is −3.1 + 19i along a, 3.3 + 20i along b and −6.2 + 15i along c."]}, "run_times": {"this_property": ["r²SCAN+rVV10 single point with independent-particle optics (7 atoms, 336 k-points, 168-point k-mesh for the optics, 119 bands, k·p interpolation between the k-points): 59 s on 4 vCPUs (AMD EPYC)."]}}